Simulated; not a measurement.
{"formula": "TiNb5Sb2", "space_group": "P-4m2", "property": "Bader charges", "method": {"name": "r²SCAN, with Bader's analysis of the density", "program": "our DFT code", "known_error": "In our tests on over 100 crystals, our DFT code's and VASP's mean charges of an element differed by 0.01 e in the median, and by about 0.3 e at most, in perchlorates, where our DFT code's match a calculation with all the electrons."}, "notes": ["Sites are numbered by element in the order of the structure's list, and are given only where an element's atoms differ by 0.05 e or more.", "A Bader charge is not an oxidation state: in a salt it's usually smaller, and in an alloy it also counts how the atoms share the space.", "Our own script averages the atoms' charges, and gives any maximum of the density on a bond between two like atoms of a non-metal or metalloid to those atoms.", "Electrons between the atoms, as in an electride, count as an atom's unless the density has a maximum there.", "The values leave out spin–orbit coupling."], "structure": {"cell": {"a": 5.278, "c": 5.249}, "sites": [["Ti", "1a", 0, 0, 0], ["Nb", "1d", 0, 0, 0.5], ["Nb", "4k", 0.2497, 0.5, 0.2543], ["Sb", "2g", 0, 0.5, 0.7569]], "relaxed_in": "r²SCAN", "starting_structure": "a calculated one from the Open Quantum Materials Database"}, "values": {"mean_charges_e": {"Ti": 1.04, "Nb": 0.28, "Sb": -1.23}, "charges_of_unlike_sites_e": {"Nb1": 0.12, "Nb2": 0.33}, "mean_basin_volumes_Å3": {"Ti": 11.6, "Nb": 17.3, "Sb": 23.9}}, "ground_state": {"method": "r²SCAN", "program": "our DFT code", "energy_above_hull_meV_per_atom": 12, "magnetic_order": "none"}, "run_times": {"this_property": ["Our DFT code, r²SCAN single point with Bader charges (8 atoms, 588 k-points): 38 s on 4 vCPUs (AMD EPYC)."]}}